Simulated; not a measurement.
{"formula": "MgMoO4", "space_group": "P2/c", "property": "vacancy", "of": {"defect": "O vacancy", "site": ["O", "4g", 0.2836, 0.3931, 0.0591], "charge": 0}, "method": {"name": "r²SCAN supercell, relaxed in a fixed cell", "program": "dft", "known_error": "In 25 pure metals the vacancy's energy was 0.3 eV from the measured one on average and up to 1.1 eV off, and O's in twelve oxides 0.8 eV and up to 1.9; no alloy or metallic compound was checked, and of magnetic compounds only two oxides, whose O vacancies were 0.3 and 0.9 eV too high."}, "notes": ["It is in a supercell of 96 atoms that repeats every 11.0 Å.", "In the compound the chemical potential of O is at most its element's, and wherever it is lower, the vacancy costs less by as much.", "Only the neutral defect was calculated, though in a crystal with a gap a charged one may cost less.", "An element's sites are numbered in the order in which the structure lists them.", "The remaining notes are on the crystal's structure and ground state.", "The gap in r²SCAN is typically 20 to 30% too narrow, by our tests."], "caution": "The crystal's structure or ground state is in some doubt; see the notes after the results.", "values": {"formation_energy_with_its_atom_put_in_its_element_eV": 4.76, "the_same_with_no_atom_moved_eV": 5.09, "element_as": "O₂ molecules", "change_of_net_moment_muB": 0.0}, "structure": {"cell": {"a": 4.691, "b": 5.701, "c": 4.884, "beta": 89.98}, "sites": [["Mg", "2e", 0, 0.177, 0.25], ["Mo", "2f", 0.5, 0.6895, 0.25], ["O", "4g", 0.2438, 0.1217, 0.5975], ["O", "4g", 0.2836, 0.3931, 0.0591]], "relaxed_in": "r²SCAN", "starting_structure": "a calculated one from the Materials Cloud three-dimensional crystals database, as copied in the data set Massive Atomic Diversity"}, "ground_state": {"method": "r²SCAN", "program": "dft", "energy_above_hull_meV_per_atom": 6, "magnetic_order": "none"}, "notes_on_the_results": {"notes": ["Of the sites that DFT relaxed, the cheapest is O2.", "Relaxing moves the nearest atoms: 2 Mo by 0.04 to 0.15 Å outwards; 1 Mg by 0.21 Å outwards.", "Some of its spins oppose each other, with up to 0.3 μB on one atom. The crystal's gap in r²SCAN is 2.91 eV, and the vacancy leaves 1.0 electrons in it, about 2.2 eV above the valence band, and 1.0 electrons in levels about 0.3 eV under the conduction band. In so small a cell, the vacancy's energy can lie 0.5 eV from a lone one's.", "A learned potential (PET-OMat) gave DFT its first guesses, and found no other low minimum by pushing the atoms around this vacancy. Also relaxed: O1, 0.29 eV higher (its largest move is Mo's 0.37 Å and its highest filled level lies about 2.7 eV above the valence band).", "The remaining notes are on the crystal's structure and ground state.", "The crystal lies 6 meV per atom above another structure of this formula, a measured one (COD 2300504) in space group C2/m."]}, "run_times": {"this_property": ["The learned potential PET-OMat, relaxations of a supercell with a vacancy (95 atoms, 2 defect positions): 58 s on 16 vCPUs (Intel Xeon).", "r²SCAN relaxation in a fixed cell, 7 runs (9 k-points): from 38 s (96 atoms, 5 steps) to 3.5 min (95 atoms, spin-polarised, 11 steps) on 16 vCPUs (AMD EPYC), summing to 13 min.", "r²SCAN single point, 11 runs (95 atoms, spin-polarised): from 59 s to 1.7 min (both of those: 9 k-points) on 16 vCPUs (AMD EPYC), summing to 14 min.", "r²SCAN single point, 2 runs (12 atoms): 7 s (72 k-points) and 8 s (128 k-points) on 4 vCPUs (AMD EPYC).", "Together these used 7.7 vCPU-hours.", "Its runs, timed or not, include those on the perfect crystal, but not any shared ones behind its element's energy."]}}